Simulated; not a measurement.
{"what": "One Ar atom of 25 eV hits bare GaN(10-10), along the normal, as an ion from a plasma would", "aimed_at": "a point 0.1 Å from the middle of the widest gap between the top atoms", "series": "Other records change one of the energy, the projectile, the angle, the aim and the surface.", "method": "Born–Oppenheimer dynamics on r²SCAN forces from plane-wave PAW DFT in VASP, at a cutoff of 400 eV, with the PAW files Ga_d_GW, N_GW_new and Ar_GW, the Γ point, Gaussian smearing of 0.08 eV and no dipole correction. Our script moved the atoms by velocity Verlet, with a varying time step. The slab was relaxed in r²SCAN, to forces of 0.03 eV/Å, and starts at rest, with no thermal or zero-point motion. The Ar arrives as a neutral atom with 25 eV far from the surface, and stands for an ion that has been neutralised on its way in. The atoms at the slab's back are on weak springs, with friction and a mass of at least 16 daltons, so that they take up the shock as a deep solid would. Atoms over 5.6 Å to the side of the first contact have a weaker friction, which takes up what would have spread sideways, unless the projectile has touched them or they're off their sites. Spin-polarised states are tried as atoms come loose. They're also tried every 70 steps while a bond is broken. From 77 fs on, up to 32 more trials come every four steps while a recoil of B, C, N, O, S, Se, Mo or W that has been torn from its bonds has no moment, or has come back with a high spin (when a lower one is tried), and up to 20 of them every ten steps while a bond is broken and there's no spin. A torn recoil counts as loose. If a trial's state is lower, and the atom or group that gains the moment is loose, that gets the difference back as motion, having been pulled back by too high a state. Otherwise the difference is lost. Whatever comes clear of the slab is taken out of the cell, and its energy is corrected for the rest of its way by calculating it and the slab apart. The run ends 60 fs after the last atom had 1 eV or was on its way out, or at a limit of time or steps. It goes on for up to 510 fs after the hardest collision while a halogen, or a projectile heavier than He, is driven in and most of the energy is potential, since it may then rebound. If a bond has changed, an atom other than H is over 2 Å from its place, or the slab has gained or lost an atom, it's then relaxed with its back held, which is a sudden quench.", "surface": "The slab was cut from the bulk crystal, with 4 bilayers and a bare, relaxed back. The lowest 2 are held. For this impact it was repeated sideways, to 2 times the area and thickened by 2.8 Å of its crystal. The cell is Ga₁₂₀N₁₂₀, over 197 Å², and 11.9 Å thick. Here only 48 atoms count as its back, and the rest are free.", "known_errors": "This is one trajectory, and no yield or mean. The first collision changes smoothly with the aim and the energy, but what leaves and what damage stays can change wholly with a shift of a few tenths of an Å, as a real surface's vibrations would bring. The surface is undamaged, where one under a plasma is soon disordered. The electrons stay in their ground state, so an ion's neutralisation energy and any heating of the electrons are left out. Along the part of its path that lies no more than 1 Å outside the slab, Lindhard and Scharff's formula puts the projectile's loss to them at 1.4 eV (6% of its energy), which is only a rough guide for so slow an atom. The usual cells' sizes and frictions were tested with the learned potential NEP89 and a ZBL repulsion, on 780 impacts of Ar at 25 to 75 eV on 13 surfaces, against cells of about 800 to 1,500 atoms, which for the amorphous ones were wider but no deeper. The projectile's fate was the same in 97%, and the energy that it kept differed by a mean 0.4% of the impact's. Where either cell lost an atom off its top, both lost as many in about 70%. The counts of broken bonds differed by 28% of their mean. This sort of impact hasn't been checked against measurements.", "depths": "Depths count down from the host's top, which is the highest atom of its own elements in the slab at rest, outside any loose molecule, and are negative above that. Bonds are judged by distance.", "first_atoms_near_the_line_of_flight_in_r²SCAN": [{"atom": "N", "depth_Å": 0.0, "off_the_line_by_Å": 1.64, "bonded_to": "3 Ga", "its_shortest_bond_Å": 1.81, "Bader_charge_e": -1.52}, {"atom": "Ga", "depth_Å": 0.27, "off_the_line_by_Å": 1.73, "bonded_to": "3 N", "its_shortest_bond_Å": 1.81, "Bader_charge_e": 1.49}, {"atom": "Ga", "depth_Å": 0.82, "off_the_line_by_Å": 1.84, "bonded_to": "4 N", "its_shortest_bond_Å": 1.89, "Bader_charge_e": 1.61}, {"atom": "N", "depth_Å": 0.91, "off_the_line_by_Å": 1.77, "bonded_to": "4 Ga", "its_shortest_bond_Å": 1.9, "Bader_charge_e": -1.56}], "outcome_in_r²SCAN": "The Ar is reflected, and keeps 5.55 eV (22.2% of its energy). Nothing else leaves within 459 fs. No bond is left broken or new.", "the_trajectory_in_r²SCAN": {"fs": 459, "steps": 186, "the_projectile's_greatest_depth_Å": 1.53, "its_closest_approaches_Å": {"Ga": 1.75, "N": 1.91}, "falls_to_a_lower_electronic_state": ["0.20 eV at 80 fs"], "what_came_clear": [{"what": "Ar", "through": "the top", "clear_after_fs": 321, "kinetic_energy_far_away_eV": 5.55, "degrees_from_the_normal": 15, "turned_by_degrees": 165, "cost_of_the_rest_of_its_way_when_taken_out_eV": 0.02}], "greatest_kinetic_energy_of_one_of_the_slab's_atoms_eV": {"Ga": {"in_the_trajectory": 2.23, "from_a_head-on_collision_of_two_free_atoms": 23.16}, "N": {"in_the_trajectory": 1.07, "from_a_head-on_collision_of_two_free_atoms": 19.22}}, "where_the_energy_is_at_the_end_eV": {"the_motion_of_all_that_left": 5.55, "the_motion_of_all_that_stayed": 6.93, "potential_energy": 6.97, "taken_up_by_friction": 5.66, "lost_in_changes_of_electronic_state": 0.2, "lost_by_the_total's_error": -0.3}, "some_steps": {"columns": ["fs", "the projectile's depth, Å", "its kinetic energy, eV", "its nearest atom, Å", "the slab's kinetic energy, eV", "the potential energy, eV"], "rows": [[1.2, -3.22, 25.04, "N 3.62", 0.0, -0.04], [7.1, -2.57, 25.03, "N 3.05", 0.0, 0.0], [13.0, -1.92, 24.61, "N 2.54", 0.01, 0.44], [19.0, -1.28, 22.53, "N 2.15", 0.12, 2.41], [25.1, -0.68, 17.31, "Ga 1.93", 0.7, 7.06], [32.0, -0.13, 9.21, "Ga 1.75", 2.26, 13.63], [33.6, -0.03, 7.8, "Ga 1.76", 3.0, 14.3], [48.7, 0.62, 2.01, "N 1.98", 7.11, 15.98], [159.0, 1.03, 0.52, "N 2.06", 5.69, 18.15], [246.0, -0.69, 2.96, "Ga 2.39", 6.16, 14.21], [275.7, -1.96, 5.37, "Ga 2.63", 5.56, 11.97], [313.3, -3.85, 5.58, "Ga 4.03", 7.36, 9.35], [353.6, null, null, null, 8.13, 8.06], [437.0, null, null, null, 6.98, 7.44]]}}, "the_hardest_collision": {"about": "The step with the greatest force on the projectile, before anything had left. Its potential energy counts from the slab at rest and the projectile far away, and is a single point in each method on r²SCAN's structures.", "fs": 32.0, "depth_Å": -0.13, "nearest_atom": "Ga", "distance_Å": 1.75, "r²SCAN_force_eV_per_Å": 18.1, "the_projectile's_kinetic_energy_eV": 9.21, "potential_energy_eV": {"r²SCAN": 13.62, "r²SCAN+rVV10": 13.38, "PBEsol": 12.71, "RPBE": 14.48}, "the_methods'_spread": "1.77 eV, which is 7% of the impact's energy"}, "starting_structure": {"about": "36 atoms at and beneath the first contact, relaxed in r²SCAN. All places are in Cartesian Å, with x and y from the aim, and z from the host's top. The line of flight crosses x = y = 0 at z = -0.27.", "cell": [[10.845, 0.0, 0.0], [0.97, 18.19, 0.0], [0.0, 0.0, 25.9]], "r²SCAN_gap_on_these_k-points_eV": 1.95, "atoms": ["N 0.84 -1.41 0.00", "N -1.95 -2.93 0.00", "N -1.63 3.13 0.00", "N 3.64 0.10 0.00", "N -4.42 1.62 0.00", "N 1.16 4.65 0.00", "Ga -0.75 1.56 -0.27", "Ga 1.71 -2.98 -0.27", "Ga -3.55 0.05 -0.27", "Ga 2.03 3.08 -0.27", "Ga -1.08 -4.50 -0.27", "Ga 4.51 -1.47 -0.27", "Ga 1.95 -0.12 -0.81", "Ga -3.31 2.91 -0.81", "Ga -3.64 -3.15 -0.81", "Ga -0.85 -1.64 -0.82", "Ga -0.53 4.43 -0.82", "N 1.03 1.60 -0.91", "N 0.71 -4.47 -0.91", "N -4.55 -1.44 -0.91", "N -1.77 0.08 -0.91", "N 3.49 -2.95 -0.91", "N 2.23 -0.66 -2.76", "N -3.04 2.37 -2.76", "N -0.57 -2.18 -2.76", "N -0.24 3.88 -2.76", "Ga -2.10 0.67 -2.81", "Ga 0.69 2.18 -2.81", "Ga 0.37 -3.88 -2.81", "Ga 3.16 -2.36 -2.81", "Ga 0.54 -0.88 -3.67", "Ga -2.26 -2.40 -3.67", "Ga 3.33 0.63 -3.67", "N -0.39 0.84 -3.69", "N -3.18 -0.67 -3.69", "N 2.40 2.36 -3.69"]}, "run_times": ["r²SCAN relaxation in VASP (240 atoms): 4,688 s on 32 vCPUs (Intel Xeon).", "single points of a free atom or molecule in VASP, in several spin states (r²SCAN) (1 atoms): 32 s on 16 vCPUs (AMD EPYC).", "a leg of a r²SCAN trajectory in VASP, 11 runs (241 atoms): 5,460 to 9,829 s each on 32 vCPUs (AMD EPYC, Intel Xeon).", "single points in VASP (r²SCAN, r²SCAN+rVV10, PBEsol, RPBE), 2 runs (240 to 241 atoms): 1,061 to 2,270 s each on 32 vCPUs (AMD EPYC).", "single points of a free atom or molecule in VASP, in several spin states (r²SCAN, r²SCAN+rVV10, PBEsol, RPBE) (1 atoms): 54 s on 16 vCPUs (AMD EPYC).", "r²SCAN single point in VASP, with Bader's charges by critic2 (240 atoms): 764 s on 32 vCPUs (Intel Xeon)."]}